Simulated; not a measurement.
{"formula": "C10H10CoN12O2", "space_group": "P2_1/c", "property": "magnetic ground state among collinear orders", "method": {"name": "r²SCAN+rVV10", "program": "dft", "known_error": "On insulators without a U in our tests, it told rightly whether a magnet has a net moment or is an antiferromagnet in 124 of 135, missed measured ordered moments by 0.4 μB on average, and gave an order to 9 of 22 that really have none. Its competing phases and elements may have used any of our builds. Put on one zero, their energies agreed within 0.13 meV per atom in nine of ten, but about one magnetic run in fifty ended in another state."}, "notes": ["The moments are spins alone, and a site's is that within a sphere whose radius is about 0.4 of its atom's shortest bond.", "A label such as N1 counts that element's sites, in the structure's order.", "This is the lowest state found from seven collinear starts.", "Without a U, the gap in r²SCAN+rVV10 of a compound with moments on an open d shell can be several times too narrow."], "caution": "Some of these results are doubtful; see the notes after them.", "values": {"magnetic_order": "ferromagnetic", "kind_of_order_is_decided_in_this_method": false, "net_moment_μB_per_formula_unit": 3.0, "magnetisation_T": 0.1, "site_moments_μB": {"Co": 2.59, "N1": 0.03, "N2": 0.03}}, "structure": {"cell": {"a": 6.083, "b": 11.239, "c": 10.396, "beta": 108.29}, "sites": [["Co", "2a", 0, 0, 0], ["C", "4e", 0.0422, 0.2454, 0.5708], ["C", "4e", 0.1242, 0.7044, 0.3714], ["C", "4e", 0.1113, 0.1267, 0.586], ["C", "4e", 0.2807, 0.2212, 0.9435], ["C", "4e", 0.3485, 0.1598, 0.4592], ["O", "4e", 0.2481, 0.5265, 0.6863], ["N", "4e", 0.1284, 0.1778, -0.0003], ["N", "4e", 0.1919, 0.5912, 0.3952], ["N", "4e", 0.2265, 0.7442, 0.7897], ["N", "4e", 0.2645, 0.0838, 0.531], ["N", "4e", 0.3391, 0.5731, 0.3251], ["N", "4e", 0.3594, 0.6717, 0.2622], ["H", "4e", 0.0388, 0.0661, 0.6433], ["H", "4e", 0.2497, 0.6072, 0.7266], ["H", "4e", 0.3508, 0.1598, 0.8859], ["H", "4e", 0.4057, 0.5063, 0.6879], ["H", "4e", 0.4726, 0.1258, 0.4131]], "relaxed_in": "r²SCAN+rVV10", "starting_structure": "a measured one from the Crystallography Open Database"}, "ground_state": {"method": "r²SCAN+rVV10", "program": "dft", "energy_above_hull_meV_per_atom": 246}, "notes_on_the_results": {"notes": ["The lowest orders that were compared lie within 1 meV per magnetic atom of each other, so in this method the crystal would order only below about 10 K, if at all, unless other pairs of spins couple more strongly.", "Its volume ends 6% smaller than in the measured structure from which it began. The calculation leaves out thermal and zero-point expansion.", "The magnetic order is undecided, since the lowest states are too close to rank with confidence. One of them has opposed spins and no net moment, and the values are for another."]}}